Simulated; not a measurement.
{"formula": "RbCu2SnCl8", "space_group": "P-1", "property": "band gap", "method": {"name": "HSE06, without phonons or spin–orbit coupling, but for the values that name the coupling", "program": "dft", "known_error": "In our tests on 44 magnetic insulators of 3d metals, HSE06 missed the measured gap, mostly an edge of absorption, by 0.7 eV on average, and was usually too wide."}, "notes": ["Whether the gap is direct is judged in the zone of the magnetic cell, which is twice as large as the crystal's primitive cell and folds its bands.", "That is with the moments along c, and is only an estimate, since a magnet's band edges may be other states in the two methods.", "The remaining notes are on the crystal's structure and ground state.", "r²SCAN binds monovalent Cu in halides too weakly against divalent Cu and the metal, by 0.3 to 0.5 eV for each Cu atom in our tests against measurement. So it makes the real CuCl, CuBr and CuI unstable, and halides with less Cu too stable.", "r²SCAN+rVV10 can choose the wrong magnetic order, or give one to a crystal that really has none."], "values": {"band_gap_eV": 1.01, "gap_type": "indirect", "least_direct_gap_eV": 1.07, "band_gap_with_spin_orbit_eV": 1.01, "sizes_of_the_largest_moments_within_atomic_spheres_μB": {"Cu": 0.36}}, "structure": {"cell": {"a": 6.093, "b": 6.572, "c": 8.258, "alpha": 74.99, "beta": 80.45, "gamma": 86.7}, "sites": [["Rb", "1a", 0, 0, 0], ["Cu", "2i", 0.483, 0.5207, 0.8166], ["Sn", "1g", 0, 0.5, 0.5], ["Cl", "2i", 0.091, 0.5208, 0.7804], ["Cl", "2i", 0.1738, 0.8305, 0.3656], ["Cl", "2i", 0.355, 0.3066, 0.4446], ["Cl", "2i", 0.4853, 0.238, 0.0321]], "relaxed_in": "r²SCAN+rVV10", "starting_structure": "a calculated one from the Alexandria database"}, "ground_state": {"method": "r²SCAN+rVV10", "program": "dft", "energy_above_hull_meV_per_atom": 35, "band_gap_eV": 0.4, "band_gap_with_spin_orbit_eV": 0.4, "magnetic_order": "antiferromagnetic"}, "notes_on_the_results": {"notes": ["Spin–orbit coupling doesn't change the gap in r²SCAN+rVV10 on this structure, and so is taken not to change HSE06's."]}, "run_times": {"this_property": ["HSE06 single point with band energies (24 atoms, 18 k-points, bands at 6 k-points, spin-polarised): 55 s on 32 vCPUs (Intel Xeon)."]}}